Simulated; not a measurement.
{"formula": "MgCuSb", "space_group": "F-43m", "property": "surface energy and work function", "of": {"face": "(1 1 1)", "terminations": ["Sb, with Cu at 0.89 Å beneath it as cut", "Mg, with Cu at 0.89 Å beneath it as cut"]}, "method": {"name": "r²SCAN on a slab", "program": "dft", "known_error": "In our r²SCAN tests, work functions were 0.2 eV too low on average and up to 0.7 (37 faces of 16 crystals), and five elements' mean surface energies within 21% of measurement; compounds' are untested."}, "notes": ["The surface stress is rough: in our test on one face of a metal, it went from 0.8 to 1.9 N/m with the mesh and the thickness.", "The cut breaks 18.1 Mg–Sb (3.09 Å), 6.0 Cu–Sb (2.68 Å) and 6.0 Mg–Cu (2.68 Å) bonds per nm², for the two new faces together.", "The slab's two sides differ, so its energy and stress are their means, and any pair of numbers is in the order of the terminations.", "The slab is bare and stoichiometric. A learned potential (PET-OMat) chose its cut and starting positions, from which r²SCAN relaxed it, with its middle held. A reconstruction may have been missed, and no other thickness was tried.", "The values leave out spin–orbit coupling."], "structure": {"cell": {"a": 6.186}, "sites": [["Mg", "4a", 0, 0, 0], ["Cu", "4c", 0.25, 0.25, 0.25], ["Sb", "4b", 0.5, 0.5, 0.5]], "relaxed_in": "r²SCAN", "starting_structure": "a measured one from the Crystallography Open Database", "slab": {"atoms": 12, "thickness_A": 14.3, "surface_cell": {"a": 4.37, "b": 4.37, "gamma": 120.0}}}, "values": {"mean_surface_energy_J_per_m2": 1.14, "work_function_eV": [5.32, 3.84], "mean_tensile_surface_stress_averaged_over_directions_N_per_m": 1.6, "outer_atoms_move_out_from_slab_middle_A": [{"Sb": 0.0}, {"Mg": 0.06}]}, "ground_state": {"method": "r²SCAN", "program": "dft", "energy_above_hull_meV_per_atom": 0, "magnetic_order": "none"}, "notes_on_the_results": {"notes": ["Another cut of this face gives 0.99 J/m², as the mean of its two sides."]}, "run_times": {"this_property": ["The learned potential PET-OMat, first guess at the structure, which DFT may not use (3 atoms): 11 s on 4 vCPUs (AMD EPYC).", "The learned potential PET-OMat, screening and relaxations of candidate slabs, 3 runs (at most 112 atoms): from 21 s (1 face) to 81 s (7 faces) on 16 vCPUs (Intel Xeon), summing to 2.2 min.", "r²SCAN relaxation in a fixed cell, 4 runs (cell with vacuum): from 14 s (12 atoms, 81 k-points, 4 steps) to 55 s (24 atoms, 45 k-points, 5 steps) on 16 vCPUs (AMD EPYC), summing to 2.8 min.", "r²SCAN single point, 3 runs (cell with vacuum): from 41 s (21 atoms, 117 k-points) to 76 s (24 atoms, 104 k-points) on 16 vCPUs (AMD EPYC), summing to 2.8 min.", "r²SCAN single point, 5 runs: from 33 s (12 atoms, 169 k-points, cell with vacuum) to 2.7 min (6 atoms, 1,976 k-points) on 4 vCPUs (AMD EPYC), summing to 6.3 min.", "Together these used 2.5 vCPU-hours.", "These runs were for 4 cuts of its faces together."]}}